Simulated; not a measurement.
{"formula": "Be2Ge2AsP3", "space_group": "C2", "property": "spin–orbit splittings at the band edges", "method": {"name": "r²SCAN with spin–orbit coupling", "program": "dft", "known_error": "In our tests on 11 semiconductors with no atom heavier than tellurium, r²SCAN's split-off energies were typically 5% under the measured ones (in Carrier and Wei, arXiv:cond-mat/0403409), while its gaps are usually too narrow, and its spin splittings have had only one test against measurement (Sakano et al., arXiv:1205.3005)."}, "notes": ["The bands, and so the gap, were made self-consistent with spin–orbit coupling, with no atom moved.", "Coordinates of k are in the reciprocal axes of the conventional cell."], "structure": {"cell": {"a": 11.728, "b": 5.24, "c": 5.245, "beta": 116.52}, "sites": [["Be", "4c", 0.1283, 0, 0.87], ["Ge", "4c", 0.1265, 0.5129, 0.3815], ["As", "2a", 0, 0.2268, 0], ["P", "2b", 0, 0.7833, 0.5], ["P", "4c", 0.25, 0.2571, 0.7737]], "relaxed_in": "r²SCAN", "starting_structure": "a calculated one from the Open Quantum Materials Database"}, "values": {"r²SCAN_gap_without_the_coupling_eV": 1.04, "r²SCAN_gap_with_the_coupling_eV": 1.0, "valence_top_at": "near k = (0, 0, 0.01)", "conduction_bottom_at": "near k = (0.9, 0, 0)", "valence_split_off_energy_eV": 0.14, "valence_spin_splitting_meV": 3, "valence_spin_splitting_coefficient_α_eV_Å": 0.26, "conduction_spin_splitting_meV": 5}, "ground_state": {"method": "r²SCAN", "program": "dft", "energy_above_hull_meV_per_atom": 4, "magnetic_order": "none"}, "notes_on_the_results": {"notes": ["Without the coupling, the valence edge at Γ has three levels within 86 meV. With it, the second pair of levels there lies 57 meV lower than the first, and the third 179 meV lower. That fits one threefold level which the crystal field has split, with a split-off energy of 138 meV, though the levels' orbitals weren't examined.", "Without the coupling, the conduction edge isn't a threefold level that lies clear of the other bands, so it gets no split-off energy.", "Spins at the valence edge: the band's two branches lie 3.5 meV apart. The edge lies 0.010 Å⁻¹ from Γ, where time reversal makes them meet, and under 1 meV higher than the band there. Near Γ they part by 2αk, with a linear coefficient α of 0.26 eV Å roughly along [1 0 −3] and next to nothing across it. The spins keep mostly to one axis, roughly along [1 0 3]. Their component along it makes up 100% of their squared length, with each direction of k weighted by its splitting squared.", "Spins at the conduction edge: the band's two branches lie 4.7 meV apart. The edge lies 0.061 Å⁻¹ from the zone-boundary point k = (1, 0, 0), where time reversal makes them meet, and 21 meV lower than the band there. That is more than the splitting, so the edge has been moved by something else, and no Rashba coefficient describes it. Close to that point the band's branches part by 2αk, with α of 0.19 eV Å roughly along [3 0 2] and next to nothing across it, which doesn't count as the edge's.", "The remaining notes are on the crystal's structure and ground state.", "At its size, the gap in r²SCAN is typically 20 to 40% too narrow, by our tests, and can be under half the real one."]}, "run_times": {"this_property": ["r²SCAN+SOC single point with band energies (8 atoms, 72 k-points, with a search for the band edges): 66 s on 16 vCPUs (AMD EPYC)."]}}